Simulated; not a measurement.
{"material": "amorphous SiO₂/largely crystalline HfO₂ with an oxide layer of 50% Dy and 50% Gd, at 3.6×10¹⁴ cations/cm²", "family": "thinner and thicker dipole layers between amorphous silica and largely crystalline hafnia", "design": {"dopant": "Dy", "codopant": "Gd", "share": 50, "cations": 4}, "added_cations_1e14_per_cm2": {"Dy": 1.81, "Gd": 1.81}, "method": "Learned potentials made this structure. NEP89 quenched the two films, and PET-MAD relaxed them, and then, with every mass set to 25 u, melted the middle of the stack at 5000 K, held it at 3200 K for 4.5 ps, cooled it to 1400 K in 9 ps and then to 100 K, and relaxed it. r²SCAN in VASP at 420 eV (PAW, Γ point, dipole correction) then relaxed it for up to 12 steps, towards 0.12 eV/Å. Atoms tagged 0 stayed where the potentials put them, and those tagged 2 moved as one body. A threshold shift is the vacuum step of a blank, which is the same stack with a layer of HfO₂, less this stack's. The learned potential is poor for open 4f shells, so it melted Y in place of Dy, and only the DFT relaxation tells the two apart. There Dy is trivalent, with its 4f electrons held in the core, so their levels are left out of the gap. The learned potential is poor for open 4f shells, so it melted Y in place of Gd, and only the DFT relaxation tells the two apart. There Gd is trivalent, with its 4f electrons held in the core, so their levels are left out of the gap. Our DFT code has no PAW file of Eu, Gd or Yb with 4f in the core, so VASP calculated these cells. The undoped ones are our DFT code's. The blank's layer has as many cations as this one. What HSE06 adds to the blank is taken from a blank with eight. No cell was tested for whether bonds still join the silica to the hafnia.", "check_against_measurements": "At this dose the method failed its check. With La, Al and Y, mean shifts from the blank were 0.165 V off, where predicting no shift gives 0.166, though the three came out in the measured order. From the stack with no layer, which wasn't the check's zero, they were 0.05 V off. The measured values were interpolated or scaled from other doses, and the other elements and quantities are unchecked at this one. Measured with Dy alone, in other stacks: about −0.25 V from a 1 nm cap, of which an unknown share reached the interface (Van Elshocht et al., Journal of Vacuum Science and Technology B 27, 209, 2009). Measured with Gd alone, in other stacks: about −0.35 V from a cap of unknown dose, though +0.11 V without the gate's silicon overlayer (Caraveo-Frescas et al., Applied Physics Letters, 2012).", "limits": "There is no silicon channel, gate metal or fixed charge, and the layer was put at the interface by hand. The potentials have no explicit long-range electrostatics. PET-MAD's energies favour large dipoles more than r²SCAN's do, so it probably exaggerates differences between layers. The slab's free faces can set its gap. The melt's height is fixed by an assumed volume for each oxide, which the added thickness mostly repeats.", "note": "This is one small glass. Its step scatters from glass to glass by 0.6 to 1.2 V, depending on the layer, so only the mean of many is a prediction. A state's shares are of its weight inside VASP's PAW spheres, and another division would give other shares.", "caution": "Some of these results are doubtful; see the notes after them.", "zero_of_the_shifts": "The blank only adds HfO₂ to HfO₂, which should shift nothing, yet its vacuum step lies 0.21 ± 0.05 V from that of the stack with no layer, for an unknown cause. So the zero of these shifts is unsure by about that much, and those from the blank were mostly more negative than the measured ones.", "threshold_shift_of_all_cells_V": {"mean": -0.305, "standard_error": 0.072, "cells": 127, "mean_from_the_stack_with_no_layer": -0.09}, "r2SCAN": {"vacuum_step_hafnia_less_silica_eV": -1.385, "slab_gap_eV": 4.105, "highest_filled_state_shares": {"O": 0.9, "Si": 0.0, "Hf": 0.06, "Dy": 0.03, "Gd": 0.02}, "lowest_empty_state_shares": {"O": 0.14, "Si": 0.0, "Hf": 0.86, "Dy": 0.0, "Gd": 0.0}, "threshold_shift_V": -0.509, "largest_force_left_eV_per_angstrom": 0.626, "dopants": {"Dy": {"effective_coordination_number": 5.6, "oxygen_bond_angstrom": 2.254, "share_of_its_oxygens_on_Si": 0.18, "share_of_its_oxygens_on_Hf": 0.91}, "Gd": {"effective_coordination_number": 5.71, "oxygen_bond_angstrom": 2.298, "share_of_its_oxygens_on_Si": 0.42, "share_of_its_oxygens_on_Hf": 0.67}}, "Si_O_Si_bridges": 45, "oxygens_on_one_Si": 6, "O_O_bonds": 0}, "structure_from_the_learned_potentials": {"cell_angstrom": [10.5, 10.5, 27.0], "elements": "O O O Si O Si O Si O O O Si Si O Si O Si O O Si O O O Si Si O O O Si Si O Si O Si O Si O Si O Si O O Si O Si O O O O Si O O O O O O O O O O Si O Si O Si O O O O O Si O O O O O Hf O Hf Hf Hf Hf O O O O Hf O O Hf O O Hf O O Hf O O Hf O O O Hf O O O O Hf O Hf Hf O O O Hf O Hf O Hf O Hf O O Hf O O O O O O O O O O Hf Hf O Hf O Hf O O Hf O O O Dy O O Gd O O Gd Dy", "tags": "0001011001011100000101101101110001101010100110110100101011000011010100011111211122112121222222122211211121212212221112121112222121121121221221121111111111", "positions_angstrom": [[5.747, 2.725, 7.345], [1.735, 3.892, 5.377], [0.318, 4.396, 7.523], [6.174, 3.116, 8.865], [6.294, 5.914, 7.205], [3.736, 3.0, 10.772], [0.943, 3.715, 9.818], [0.259, 4.372, 5.896], [9.318, 0.576, 5.115], [8.332, 5.592, 11.955], [5.131, 6.697, 5.11], [9.804, 8.902, 10.906], [0.544, 5.019, 8.986], [0.404, 2.238, 12.032], [8.843, 1.992, 5.775], [10.344, 5.91, 5.492], [7.461, 5.685, 8.307], [9.013, 8.357, 5.755], [1.593, 8.544, 7.479], [6.806, 9.097, 10.665], [6.5, 4.325, 5.154], [5.711, 8.974, 9.47], [9.963, 9.943, 12.071], [5.953, 2.95, 5.756], [1.643, 7.94, 8.978], [6.725, 7.852, 11.738], [3.918, 0.04, 8.342], [9.804, 5.642, 9.862], [9.858, 5.92, 11.461], [4.288, 8.962, 8.695], [9.634, 3.344, 5.285], [9.035, 6.769, 5.957], [1.346, 0.962, 8.147], [2.024, 4.734, 12.777], [3.895, 2.735, 16.298], [6.416, 5.857, 5.576], [0.448, 8.649, 9.792], [2.049, 9.017, 5.996], [6.709, 1.999, 9.931], [10.226, 0.905, 8.178], [7.021, 6.354, 9.712], [4.352, 7.884, 7.448], [3.193, 3.701, 6.105], [1.559, 6.305, 8.937], [6.885, 6.265, 11.332], [0.735, 9.336, 5.139], [3.075, 8.381, 9.623], [5.917, 5.308, 12.114], [9.304, 1.963, 7.344], [6.312, 1.557, 11.452], [8.743, 6.346, 7.53], [9.842, 10.011, 7.451], [0.545, 5.114, 12.148], [4.4, 3.028, 5.192], [8.35, 9.077, 10.138], [3.531, 5.275, 6.586], [4.732, 3.55, 9.577], [3.092, 4.222, 11.623], [7.236, 1.981, 5.44], [2.794, 10.474, 6.104], [9.833, 9.723, 5.851], [7.792, 6.409, 5.002], [0.865, 2.239, 10.506], [7.221, 2.144, 12.669], [3.943, 6.858, 6.212], [10.182, 1.322, 9.76], [7.516, 4.09, 8.624], [9.873, 7.504, 11.833], [2.828, 7.73, 5.398], [3.059, 2.506, 7.227], [2.815, 0.906, 7.456], [6.459, 10.442, 11.518], [0.545, 5.563, 15.921], [7.629, 2.504, 16.05], [6.403, 0.204, 17.252], [8.816, 7.778, 15.944], [0.41, 5.606, 21.568], [1.842, 0.786, 14.561], [7.238, 1.209, 14.544], [0.29, 1.543, 17.872], [2.16, 8.271, 20.463], [7.408, 5.607, 21.568], [2.119, 2.427, 18.364], [0.993, 10.326, 17.344], [7.41, 6.859, 19.984], [9.342, 3.725, 14.254], [9.159, 8.27, 20.466], [5.597, 2.661, 18.264], [7.407, 4.135, 20.18], [5.656, 3.02, 20.47], [0.408, 9.386, 20.18], [9.157, 4.459, 21.995], [7.41, 0.355, 21.574], [7.407, 1.609, 19.992], [0.628, 8.365, 15.078], [0.409, 0.354, 21.574], [5.663, 9.708, 21.996], [2.159, 4.457, 21.998], [0.252, 2.144, 14.012], [7.357, 5.137, 15.898], [7.411, 9.388, 20.177], [6.39, 8.08, 17.422], [9.472, 4.173, 16.252], [2.498, 6.046, 13.535], [5.654, 1.651, 21.947], [5.316, 0.576, 14.431], [2.157, 6.899, 21.936], [10.448, 7.184, 17.051], [5.658, 6.902, 21.938], [3.907, 5.607, 21.566], [5.386, 4.194, 16.446], [3.905, 4.134, 20.178], [9.157, 9.706, 21.998], [9.16, 1.649, 21.947], [1.985, 9.669, 15.793], [5.917, 5.204, 18.114], [7.385, 6.338, 17.768], [2.156, 1.647, 21.949], [8.004, 9.296, 17.087], [5.656, 4.461, 21.992], [3.849, 1.568, 17.863], [9.274, 0.778, 14.322], [3.672, 10.382, 16.859], [2.156, 3.017, 20.473], [0.408, 6.858, 19.983], [3.909, 6.86, 19.983], [2.161, 9.705, 21.994], [5.609, 3.388, 14.52], [9.161, 6.9, 21.94], [9.101, 8.162, 18.379], [1.888, 7.636, 17.186], [0.408, 1.607, 19.991], [7.45, 9.702, 15.058], [0.232, 2.588, 16.15], [9.157, 3.019, 20.472], [2.518, 6.554, 15.458], [3.906, 1.608, 19.991], [5.661, 8.271, 20.464], [9.274, 5.599, 17.746], [3.911, 0.354, 21.574], [3.913, 9.387, 20.18], [9.164, 2.959, 18.269], [7.45, 1.767, 17.906], [0.409, 4.134, 20.181], [2.522, 1.942, 10.437], [4.755, 2.097, 11.756], [5.23, 9.311, 15.761], [3.434, 8.337, 15.072], [4.083, 5.556, 16.001], [7.261, 4.381, 13.636], [1.951, 3.479, 13.82], [8.979, 0.417, 17.792], [9.407, 9.038, 13.97], [3.789, 2.14, 14.196]]}, "structure_after_r2SCAN": {"cell_angstrom": [10.5, 10.5, 27.0], "elements": "O O O Si O Si O Si O O O Si Si O Si O Si O O Si O O O Si Si O O O Si Si O Si O Si O Si O Si O Si O O Si O Si O O O O Si O O O O O O O O O O Si O Si O Si O O O O O Si O O O O O Hf O Hf Hf Hf Hf O O O O Hf O O Hf O O Hf O O Hf O O Hf O O O Hf O O O O Hf O Hf Hf O O O Hf O Hf O Hf O Hf O O Hf O O O O O O O O O O Hf Hf O Hf O Hf O O Hf O O O Dy O O Gd O O Gd Dy", "tags": "0001011001011100000101101101110001101010100110110100101011000011010100011111211122112121222222122211211121212212221112121112222121121121221221121111111111", "positions_angstrom": [[5.747, 2.725, 7.345], [1.735, 3.892, 5.377], [0.318, 4.396, 7.523], [6.177, 3.114, 8.872], [6.294, 5.914, 7.205], [3.725, 2.987, 10.744], [0.945, 3.705, 9.813], [0.259, 4.372, 5.896], [9.318, 0.576, 5.115], [8.329, 5.638, 11.989], [5.131, 6.697, 5.11], [9.776, 8.929, 10.808], [0.531, 5.008, 8.991], [0.395, 2.246, 12.024], [8.843, 1.992, 5.775], [10.344, 5.91, 5.492], [7.461, 5.685, 8.307], [9.013, 8.357, 5.755], [1.593, 8.544, 7.479], [6.782, 9.082, 10.648], [6.5, 4.325, 5.154], [5.688, 8.963, 9.464], [9.97, 10.006, 11.929], [5.953, 2.95, 5.756], [1.637, 7.927, 8.97], [6.697, 7.84, 11.721], [3.918, 0.04, 8.342], [9.77, 5.615, 9.848], [9.839, 5.937, 11.439], [4.271, 8.959, 8.695], [9.634, 3.344, 5.285], [9.035, 6.769, 5.957], [1.346, 0.962, 8.147], [2.021, 4.75, 12.743], [3.74, 2.774, 16.194], [6.416, 5.857, 5.576], [0.416, 8.651, 9.713], [2.049, 9.017, 5.996], [6.724, 2.027, 9.968], [10.226, 0.905, 8.178], [7.054, 6.376, 9.7], [4.352, 7.884, 7.448], [3.193, 3.701, 6.105], [1.542, 6.296, 8.94], [6.884, 6.257, 11.314], [0.735, 9.336, 5.139], [3.06, 8.374, 9.621], [5.914, 5.222, 11.983], [9.304, 1.963, 7.344], [6.301, 1.539, 11.474], [8.743, 6.346, 7.53], [9.842, 10.011, 7.451], [0.549, 5.161, 12.114], [4.4, 3.028, 5.192], [8.308, 9.067, 10.077], [3.531, 5.275, 6.586], [4.718, 3.534, 9.551], [3.077, 4.198, 11.6], [7.236, 1.981, 5.44], [2.794, 10.474, 6.104], [9.833, 9.723, 5.851], [7.792, 6.409, 5.002], [0.858, 2.232, 10.503], [7.164, 2.096, 12.746], [3.943, 6.858, 6.212], [10.17, 1.33, 9.748], [7.516, 4.09, 8.624], [9.865, 7.537, 11.751], [2.828, 7.73, 5.398], [3.059, 2.506, 7.227], [2.815, 0.906, 7.456], [6.447, 10.428, 11.495], [0.459, 5.633, 15.989], [7.509, 2.583, 15.817], [6.594, 0.294, 16.679], [9.293, 7.91, 15.956], [0.246, 5.598, 21.418], [1.875, 0.87, 14.497], [7.324, 0.965, 14.552], [0.162, 1.54, 17.751], [1.998, 8.262, 20.313], [7.245, 5.599, 21.418], [1.956, 2.469, 18.25], [0.922, 10.395, 17.143], [7.247, 6.851, 19.834], [9.386, 3.778, 14.191], [8.996, 8.262, 20.316], [5.472, 2.57, 18.133], [7.244, 4.127, 20.03], [5.493, 3.011, 20.32], [0.245, 9.377, 20.03], [8.994, 4.451, 21.845], [7.247, 0.346, 21.424], [7.244, 1.6, 19.842], [0.993, 8.395, 14.645], [0.246, 0.345, 21.424], [5.5, 9.699, 21.845], [1.996, 4.449, 21.848], [0.256, 2.186, 14.0], [7.347, 5.245, 15.824], [7.248, 9.38, 20.027], [6.465, 8.112, 17.167], [9.418, 4.245, 16.168], [2.508, 6.075, 13.466], [5.491, 1.643, 21.796], [5.348, 0.606, 14.295], [1.994, 6.891, 21.786], [10.451, 7.05, 17.411], [5.496, 6.894, 21.788], [3.744, 5.598, 21.416], [5.076, 4.314, 16.324], [3.742, 4.125, 20.028], [8.994, 9.697, 21.848], [8.997, 1.641, 21.796], [2.03, 9.752, 15.672], [5.762, 5.209, 17.997], [7.254, 6.302, 17.659], [1.993, 1.639, 21.799], [8.112, 9.27, 16.857], [5.493, 4.453, 21.842], [3.676, 1.61, 17.739], [9.365, 0.707, 14.366], [3.727, 10.411, 16.764], [1.994, 3.008, 20.323], [0.245, 6.85, 19.833], [3.746, 6.851, 19.832], [1.998, 9.696, 21.843], [5.228, 3.793, 14.397], [8.998, 6.892, 21.79], [8.92, 8.127, 18.319], [1.778, 7.733, 17.197], [0.245, 1.598, 19.841], [7.501, 9.412, 14.781], [0.162, 2.655, 16.09], [8.994, 3.01, 20.322], [2.295, 6.711, 15.328], [3.743, 1.6, 19.841], [5.498, 8.262, 20.314], [9.116, 5.514, 17.791], [3.748, 0.346, 21.423], [3.75, 9.378, 20.029], [9.024, 2.952, 18.126], [7.357, 1.817, 17.706], [0.246, 4.125, 20.031], [2.512, 1.922, 10.424], [4.742, 2.082, 11.726], [5.263, 9.274, 15.574], [3.454, 8.351, 15.064], [3.765, 5.661, 16.066], [7.196, 4.291, 13.63], [1.91, 3.519, 13.801], [8.882, 0.424, 17.747], [9.608, 8.945, 13.826], [3.779, 2.165, 14.081]]}, "notes_on_the_results": {"known_limit": "Where our DFT code holds a lanthanide's 4f shell in the core, it uses pslibrary's PAW files with an added f projector. That projector was set by agreement with VASP, so a repeat in VASP isn't wholly independent. "}, "run_times": ["melt and quench of 2 cells with the learned potential PET-MAD, 64 runs (154 atoms): 1,922 to 4,210 s each on 4 vCPUs (AMD EPYC, Intel Xeon).", "r²SCAN relaxation in VASP, 128 runs (154 atoms): 624 to 10,352 s each on 16 vCPUs (AMD EPYC, Intel Xeon).", "HSE06 single point in VASP, 4 runs (154 atoms): 999 to 1,909 s each on 16 vCPUs (AMD EPYC, Intel Xeon)."]}